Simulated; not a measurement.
{"formula": "W2Co5Rh", "space_group": "Amm2", "property": "orbital make-up of the electronic states", "method": {"name": "r²SCAN, with Löwdin's projections of the states", "program": "our DFT code", "known_error": "In our tests on 61 crystals, our DFT code and VASP agreed within 0.05 eV on a centre and 1 point on a share nine times in ten, but another choice of orbitals often changes a share by 10 to 60% of itself, and typically moves a centre by 0.1 eV, or by 0.3 for an early metal's d and 0.7 for a metal's p."}, "notes": ["Our DFT code projects the states on free atoms' orbitals, made orthogonal by Löwdin's method, and our own script averages over energy, so counts and shares are approximate.", "A shell's centre is the mean energy of the middle 80% of its filled states, over all its element's atoms, and its marks are the means around their 10% and 90% points. Its count includes its share of the bonds, so a formally empty shell has one too.", "Energies are from the Fermi level, and states are counted down to −12 eV, or −17 for W 5d. A shell may have gaps between its marks, so its centre is a mean and needn't be a level. Weight in a distant band can pull a mark far out, and the centre too.", "Densities of states are of both spins, and are converged to about 5%, except beside narrow peaks and in dips. Those at the Fermi level are averaged over about 0.1 eV, so beside a steep edge they take in its tail.", "The rest of the states lies in shells that aren't named, such as most elements' outer s, or in no orbital, as between the atoms. Most metals' empty p shells aren't projected on, so their neighbours' counts and shares take in part of that weight.", "These states are calculated without spin–orbit coupling, which would split W 5d.", "The remaining notes are on the crystal's structure and ground state.", "r²SCAN puts the magnetic metals Cr, Fe and Co too low in energy beside many of their compounds, so one that has been made can seem unstable, most of all where that element is among its competing phases.", "r²SCAN can give a metal moments that are too large, or that the real one lacks, and can choose the wrong order."], "values": {"filled_shells": {"W 5d": {"electrons_per_atom": 5.0, "centre_eV": -3.39, "lower_mark_eV": -5.6, "upper_mark_eV": -0.9}, "Co 3d": {"electrons_per_atom": 7.8, "centre_eV": -2.27, "lower_mark_eV": -4.5, "upper_mark_eV": -0.7}, "Rh 4d": {"electrons_per_atom": 8.2, "centre_eV": -3.69, "lower_mark_eV": -5.7, "upper_mark_eV": -1.1}}, "states_at_the_fermi_level_per_eV_per_atom": 0.58, "mean_states_per_eV_per_atom_in_ranges_from_the_fermi_level": {"−1.5 to 0 eV": 1.39, "−0.3 to 0 eV": 0.75, "0 to 0.3 eV": 0.4, "0 to 1.5 eV": 0.81}, "shares_at_the_fermi_level_percent": {"Co 3d": 65, "W 5d": 14, "Rh 4d": 8, "the rest": 12}, "states_at_the_fermi_level_per_eV_per_atom_of_its_element": {"W 5d": 0.33, "Co 3d": 0.61, "Rh 4d": 0.39}}, "structure": {"cell": {"a": 4.174, "b": 5.22, "c": 8.832}, "sites": [["W", "2a", 0, 0, 0], ["W", "2b", 0.5, 0, 0.3287], ["Co", "2a", 0, 0, 0.4997], ["Co", "4d", 0, 0.2471, 0.2414], ["Co", "4e", 0.5, 0.2464, 0.5796], ["Rh", "2b", 0.5, 0, 0.8228]], "relaxed_in": "r²SCAN", "starting_structure": "a calculated one from the Open Quantum Materials Database"}, "ground_state": {"method": "r²SCAN", "program": "our DFT code", "energy_above_hull_meV_per_atom": 96, "magnetic_order": "antiferromagnetic"}, "notes_on_the_results": {"notes": ["Within 1.5 eV of the Fermi level the density of states, per eV and atom and averaged over about 0.1 eV, is highest (1.88) at the lower end of that range. Within 1.5 eV of the Fermi level it is lowest (0.36) at +0.25 eV."]}, "run_times": {"this_property": ["Our DFT code, r²SCAN single point with density of states (16 atoms, 252 k-points, 1,664-point k-mesh for the density of states, spin-polarised): 2.8 min on 16 vCPUs (AMD EPYC)."]}}